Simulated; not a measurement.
{"formula": "Li3Ta12O31", "space_group": "Pm", "property": "surface energy and work function", "of": {"face": "(0 0 1)", "terminations": ["O, with LiTaO2 at 0.46 Å, TaO at 1.67 Å, O at 2.35 Å and O at 2.72 Å beneath it as cut", "O, with O at 1.12 Å and Ta2O2 at 1.26 Å beneath it as cut"]}, "method": {"name": "r²SCAN on a slab", "program": "dft", "known_error": "In our r²SCAN tests, work functions were 0.2 eV too low on average and up to 0.7 (37 faces of 16 crystals), and five elements' mean surface energies within 21% of measurement; compounds' are untested."}, "notes": ["The surface stress is rough: in our test on one face of a metal, it went from 0.8 to 1.9 N/m with the mesh and the thickness.", "The cut breaks 11.5 Ta–O (1.96 to 2.11 Å) and 2.9 Li–O (1.99 Å) bonds per nm², for the two new faces together.", "The slab's two sides differ, so its energy and stress are their means, and any pair of numbers is in the order of the terminations.", "The slab is bare and stoichiometric. A learned potential (PET-OMat) chose its cut and starting positions, from which r²SCAN relaxed it, with its middle held. A reconstruction may have been missed, and no other thickness was tried.", "The values leave out spin–orbit coupling."], "caution": "Some of these results are doubtful; see the notes after them.", "values": {"mean_surface_energy_J_per_m2": 1.0, "work_function_eV": [4.37, 5.7], "mean_tensile_surface_stress_averaged_over_directions_N_per_m": 2.6, "outer_atoms_move_out_from_slab_middle_A": [{"O": 0.89}, {"O": -0.07}]}, "structure": {"cell": {"a": 8.974, "b": 3.874, "c": 16.893, "beta": 90.07}, "sites": [["Li", "1a", 0, 0, 0], ["Li", "1a", 0.0017, 0, 0.2299], ["Li", "1a", 0.3082, 0, 0.5029], ["Ta", "1b", 0.112, 0.5, 0.1146], ["Ta", "1b", 0.2027, 0.5, 0.6176], ["Ta", "1b", 0.3413, 0.5, 0.3054], ["Ta", "1b", 0.3431, 0.5, 0.923], ["Ta", "1b", 0.4766, 0.5, 0.114], ["Ta", "1b", 0.5514, 0.5, 0.4946], ["Ta", "1b", 0.5537, 0.5, 0.7327], ["Ta", "1b", 0.7576, 0.5, 0.2346], ["Ta", "1b", 0.758, 0.5, 0.9953], ["Ta", "1b", 0.8398, 0.5, 0.6141], ["Ta", "1b", 0.9689, 0.5, 0.4246], ["Ta", "1b", 0.9702, 0.5, 0.8072], ["O", "1a", 0.0947, 0, 0.1143], ["O", "1a", 0.2092, 0, 0.608], ["O", "1a", 0.3278, 0, 0.2984], ["O", "1a", 0.3429, 0, 0.9258], ["O", "1a", 0.4712, 0, 0.1133], ["O", "1a", 0.5323, 0, 0.4998], ["O", "1a", 0.7827, 0, 0.2303], ["O", "1a", 0.7823, 0, 0.9997], ["O", "1a", 0.8377, 0, 0.617], ["O", "1a", 0.9776, 0, 0.8023], ["O", "1a", 0.9833, 0, 0.4286], ["O", "1b", 0.0241, 0.5, 0.5416], ["O", "1b", 0.0274, 0.5, 0.6896], ["O", "1b", 0.1527, 0.5, 0.8701], ["O", "1b", 0.1561, 0.5, 0.3647], ["O", "1b", 0.2864, 0.5, 0.0391], ["O", "1b", 0.288, 0.5, 0.1869], ["O", "1b", 0.3352, 0.5, 0.5256], ["O", "1b", 0.353, 0.5, 0.6976], ["O", "1b", 0.4891, 0.5, 0.3865], ["O", "1b", 0.4933, 0.5, 0.8381], ["O", "1b", 0.5423, 0.5, 0.2338], ["O", "1b", 0.5428, 0.5, 0.9943], ["O", "1b", 0.6065, 0.5, 0.6163], ["O", "1b", 0.7055, 0.5, 0.1148], ["O", "1b", 0.7687, 0.5, 0.7346], ["O", "1b", 0.7693, 0.5, 0.4962], ["O", "1b", 0.8216, 0.5, 0.3426], ["O", "1b", 0.8211, 0.5, 0.8874], ["O", "1b", 0.9788, 0.5, 0.0252], ["O", "1b", 0.9794, 0.5, 0.204]], "relaxed_in": "r²SCAN", "starting_structure": "a calculated one from the Alexandria database", "slab": {"atoms": 46, "thickness_A": 16.9, "surface_cell": {"a": 3.87, "b": 8.97, "gamma": 90.0}}}, "ground_state": {"method": "r²SCAN", "program": "dft", "energy_above_hull_meV_per_atom": 61, "magnetic_order": "none"}, "notes_on_the_results": {"notes": ["Relaxing moves Li atoms by up to 2.2 Å, so the values are of a face that has rearranged, and may no longer end as it was cut.", "Another cut of this face gives 0.97 J/m², as the mean of its two sides."]}, "run_times": {"this_property": ["The learned potential PET-OMat, first guess at the structure, which DFT may not use (46 atoms): 21 s on 4 vCPUs (AMD EPYC).", "The learned potential PET-OMat, screening and relaxations of candidate slabs, 4 runs: from 3.9 min (at most 112 atoms, 1 face) to 14 min (at most 200 atoms, 7 faces) on 16 vCPUs (AMD EPYC), summing to 36 min.", "r²SCAN relaxation in a fixed cell, 4 runs (cell with vacuum): from 70 s (46 atoms, 50 k-points, 7 steps) to 7.2 min (92 atoms, 30 k-points, 7 steps) on 16 vCPUs, summing to 13 min.", "r²SCAN single point, 7 runs: from 69 s (46 atoms, 98 k-points, cell with vacuum) to 4.7 min (92 atoms, 56 k-points, cell with vacuum) on 16 vCPUs, summing to 17 min.", "Together these used 18 vCPU-hours.", "These runs were for 4 cuts of its faces together."]}}